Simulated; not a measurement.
{"formula": "C15H9BrMnN3O3", "space_group": "P-1", "property": "orbital make-up of the electronic states", "method": {"name": "r²SCAN+rVV10, with Löwdin's projections of the states", "program": "our DFT code", "known_error": "In our tests on 61 crystals, our DFT code and VASP agreed within 0.05 eV on a centre and 1 point on a share nine times in ten, but another choice of orbitals often changes a share by 10 to 60% of itself, and typically moves a centre by 0.1 eV, or by 0.3 for an early metal's d and 0.7 for a metal's p."}, "notes": ["Our DFT code projects the states on free atoms' orbitals, made orthogonal by Löwdin's method, and our own script averages over energy, so counts and shares are approximate.", "A shell's centre is the mean energy of the middle 80% of its filled states, over all its element's atoms, and its marks are the means around their 10% and 90% points. Its count includes its share of the bonds, so a formally empty shell has one too.", "Energies are from the valence-band top, and states are counted down to −12 eV. A shell may have gaps between its marks, so its centre is a mean and needn't be a level. Weight in a distant band can pull a mark far out, and the centre too.", "The shares of the highest filled and the lowest empty state are means over any states that are degenerate with them. Those within 0.3 eV can differ, since a flatter band nearby can outweigh that state.", "The rest of the states lies in shells that aren't named, such as most elements' outer s, or in no orbital, as between the atoms. Most metals' empty p shells aren't projected on, so their neighbours' counts and shares take in part of that weight.", "These states are calculated without spin–orbit coupling, which would split Br 4p.", "The remaining notes are on the crystal's structure and ground state.", "In a crystal of molecules, the gap in r²SCAN+rVV10 was typically 35 to 45% narrower than by G₀W₀ in our tests."], "caution": "Some of these results are doubtful; see the notes after them.", "structure": {"cell": {"a": 6.659, "b": 10.506, "c": 11.646, "alpha": 92.96, "beta": 108.37, "gamma": 108.12}, "sites": [["Mn", "2i", 0.2666, 0.2614, 0.3056], ["C", "2i", 0.2364, 0.2545, 0.4518], ["C", "2i", 0.2551, 0.4282, 0.3152], ["C", "2i", 0.2143, 0.4794, 0.9074], ["C", "2i", 0.2265, 0.4372, 0.0194], ["C", "2i", 0.2276, 0.3996, 0.8112], ["C", "2i", 0.2518, 0.3114, 0.0337], ["C", "2i", 0.2515, 0.2741, 0.8236], ["C", "2i", 0.2616, 0.2316, 0.9355], ["C", "2i", 0.2772, 0.9815, 0.3637], ["C", "2i", 0.2734, 0.122, 0.0913], ["C", "2i", 0.2804, 0.0229, 0.1716], ["C", "2i", 0.2941, 0.8551, 0.3418], ["C", "2i", 0.2947, 0.8967, 0.1422], ["C", "2i", 0.3038, 0.8122, 0.2294], ["C", "2i", 0.4346, 0.6678, 0.6273], ["O", "2i", 0.2126, 0.2512, 0.5456], ["O", "2i", 0.2546, 0.5377, 0.3279], ["O", "2i", 0.2424, 0.6173, 0.58], ["N", "2i", 0.2627, 0.2401, 0.1302], ["N", "2i", 0.2721, 0.0657, 0.2811], ["N", "2i", 0.2752, 0.1126, 0.9755], ["H", "2i", 0.1948, 0.5768, 0.893], ["H", "2i", 0.2157, 0.499, 0.0929], ["H", "2i", 0.2139, 0.4357, 0.7246], ["H", "2i", 0.2662, 1.0171, 0.4497], ["H", "2i", 0.2554, 0.2107, 0.7488], ["H", "2i", 0.2573, 0.0265, 0.921], ["H", "2i", 0.2936, 0.79, 0.4109], ["H", "2i", 0.2967, 0.8661, 0.0522], ["H", "2i", 0.3148, 0.7134, 0.2101], ["Br", "2i", 0.1642, 0.8373, 0.7851]], "relaxed_in": "r²SCAN+rVV10", "starting_structure": "a measured one from the Crystallography Open Database"}, "values": {"filled_shells": {"Mn 3d": {"electrons_per_atom": 5.9, "centre_eV": -1.5, "lower_mark_eV": -5.8, "upper_mark_eV": -0.1}, "C 2p": {"electrons_per_atom": 2.6, "centre_eV": -5.4, "lower_mark_eV": -9.5, "upper_mark_eV": -1.5}, "O 2p": {"electrons_per_atom": 4.4, "centre_eV": -6.14, "lower_mark_eV": -8.8, "upper_mark_eV": -3.2}, "N 2p": {"electrons_per_atom": 3.6, "centre_eV": -5.8, "lower_mark_eV": -10.7, "upper_mark_eV": -2.3}, "H 1s": {"electrons_per_atom": 0.7, "centre_eV": -6.47, "lower_mark_eV": -10.5, "upper_mark_eV": -3.6}, "Br 4p": {"electrons_per_atom": 5.5, "centre_eV": -1.51, "lower_mark_eV": -2.8, "upper_mark_eV": -0.5}}, "shares_within_0.3_eV_of_the_valence_band_top_percent": {"Mn 3d": 53, "C 2p": 17, "Br 4p": 13, "O 2p": 11, "N 2p": 4, "the rest": 1}, "shares_within_0.3_eV_of_the_conduction_band_bottom_percent": {"C 2p": 63, "N 2p": 28, "Mn 3d": 3, "Br 4p": 2, "O 2p": 1, "the rest": 4}, "shares_of_the_highest_filled_state_percent": {"Mn 3d": 38, "C 2p": 37, "Br 4p": 9, "O 2p": 8, "N 2p": 7, "the rest": 1}, "shares_of_the_lowest_empty_state_percent": {"C 2p": 60, "N 2p": 30, "Mn 3d": 3, "Br 4p": 2, "O 2p": 1, "the rest": 4}}, "ground_state": {"method": "r²SCAN+rVV10", "program": "our DFT code", "energy_above_hull_meV_per_atom": 251, "magnetic_order": "none"}, "notes_on_the_results": {"notes": ["What a shell has below the lowest energy that is counted, as in the 2s bands of N, O and F, is left out, so its count can be short. That limit may run through a band here, so the marks and centres of N 2p and H 1s may depend on it.", "The remaining notes are on the crystal's structure and ground state.", "Its volume ends 7% smaller than in the measured structure from which it began. The calculation leaves out thermal and zero-point expansion."]}, "run_times": {"this_property": ["Our DFT code, r²SCAN+rVV10 single point with density of states (64 atoms, 36 k-points, 270-point k-mesh for the density of states): 5.8 min on 16 vCPUs (Intel Xeon)."]}}